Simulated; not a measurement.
{"property": "adsorption energy", "adsorbate": "SF6", "adsorbate_name": "sulfur hexafluoride", "adsorbate_formula": "F6S", "surface": "bare bixbyite Y₂O₃(111)", "series": ["Adsorption of fluorinating gases on bare bixbyite Y₂O₃(111), changing the gas", "Adsorption of the compounds MF6 on bare bixbyite Y₂O₃(111), changing the central atom M", "Adsorption of SF6 on bare oxides, changing the oxide", "Adsorption of SF6 on bixbyite Y₂O₃(111), changing how the surface is ended"], "definition": "The energy of the slab with one adsorbate, less those of the relaxed clean slab and the free adsorbate, so that a negative one means binding. It has no zero-point, thermal or spin–orbit term.", "method": "Plane-wave PAW DFT, with a dipole correction and Gaussian smearing of 0.01 eV, extrapolated to none. r²SCAN+rVV10 relaxed the slabs at a cutoff of 570 eV with the Γ point. rev-vdW-DF2, RPBE-D3, HSE06-D3 and ωB97M-V are self-consistent single points on those structures, at 510 eV (570 for ωB97M-V). D3 is the dftd3 library's, with zero damping for RPBE and Becke–Johnson damping for HSE06. The free adsorbate is in a box, at Γ. The DFT code's cutoffs are the middle of a smooth edge, and its single points have its search for lower electronic states. The slab's runs have no spin, and that with the adsorbate was tested for a magnetic state.", "slab": "The slab was cut from the bulk crystal, with 3 trilayers, of which the lowest is held. Its back is bare and relaxed. Its cell has 72 O and 48 Y, and one adsorbate on one side, which is 0.52 per nm².", "search": "The learned potential PET-MAD with D3 and another learned potential proposed poses from 240 starts and 48 further moves. DFT took a few steps in 11 trials, and went on to relax 5. The search was for the whole molecule, and didn't look for its reactions, whose products may lie much lower. Starts were put in contact, so a barrier may lie between the gas and a structure here.", "known_errors": "Against 25 measured energies of small molecules on bare MgO, TiO₂ and ZnO, r²SCAN+rVV10 passed our check. It missed them by 0.12 eV on average (20% of their mean), always binding too strongly, and changes between like cases by 0.08 eV (23%). The other methods' errors in the energies were 9% in rev-vdW-DF2, 17% in RPBE-D3, 24% in HSE06-D3 and 19% in ωB97M-V. None of those adsorbates had F or S, so this case counts as unchecked. In 76 adsorptions of molecules on silicon and, less often, its oxide and nitride, mostly weak ones, the mean differences from our values corrected to CCSD(T) were 8% (0.05 eV) for r²SCAN+rVV10, 10% for rev-vdW-DF2, 12% for ωB97M-V, 15% for RPBE-D3 and 17% for HSE06-D3. In 70 random cases, two searches that were at least as thorough as this one differed by over 0.05 eV in five (by up to 1.2 eV, or about 50%), and in a sixth only one of them found a minimum with the molecule whole. So a lower structure is missed in a few per cent or more. In 25 cases, 1.3 to 2 times the area moved the energy by 0.02 eV on average (1%), and 0.19 at most. In 27 cases on nine crystalline faces, a slab half as thick again moved it by 0.01 eV on average (1%) and 0.08 at most, but on rutile TiO₂(110) the thickness moved it by up to 0.3 eV (12%).", "adsorption_energy_eV": {"r²SCAN+rVV10": -0.49, "rev-vdW-DF2": -0.35, "RPBE-D3": -0.28, "HSE06-D3": -0.45, "ωB97M-V": -0.46}, "agreement": "The 5 functionals agree on the sign. They span 0.21 eV, or 43% of r²SCAN+rVV10's value.", "lower_product_from_another_start": {"about": "So in r²SCAN+rVV10 the whole adsorbate is at best metastable. The barrier to this wasn't calculated and may be high, and other products may lie lower.", "binding": "It is split into F4S (bonded to the surface's Y) and 2 × F (bonded to the surface's Y). Within the adsorbate 2 S–F bonds opened.", "energy_from_the_same_zero_eV": {"r²SCAN+rVV10": -1.75, "rev-vdW-DF2": -2.01, "RPBE-D3": -1.97, "HSE06-D3": -1.21, "ωB97M-V": -1.38}}, "in_r²SCAN+rVV10": {"geometry": {"about": "A bond here is a distance within 0.4 Å of the sum of two covalent radii, or 0.3 Å with H.", "binding": "3 of its F are each bonded to 1 Y of the surface.", "bonds_to_the_surface": {"adsorbate F (which had bonds to 1 S) to surface Y (which had bonds to 5 O)": {"ang": [2.78, 2.79, 2.83], "bond_index_ICOBI": [0.08, 0.08, 0.07]}}, "height_of_its_lowest_F_over_the_outermost_O_ang": 1.17, "its_most_changed_bonds_free_and_adsorbed_ang": {"S–F": [[1.574, 1.598], [1.574, 1.553], [1.574, 1.595], [1.574, 1.59]]}, "largest_move_in_the_slab_but_for_H_ang": {"O": 0.02}, "shortest_distance_to_its_periodic_images_ang": 12.27}, "parts_of_the_energy_eV": {"straining_the_slab": 0.01, "straining_the_adsorbate": 0.03, "joining_the_two_in_those_shapes": -0.53}, "rVV10's_term_within_the_whole_eV": -0.26, "bader_charges_e": {"net_on_the_adsorbate's_atoms": -0.05, "at_its_closest_bonds_before_and_after": {"adsorbate F (which had bonds to 1 S)": [-0.69, -0.7], "surface Y (which had bonds to 5 O)": [2.18, 2.19]}}, "dipole_of_the_free_adsorbate_debye": 0.0, "shift_of_the_vacuum_level_on_adsorption_eV": -0.26, "other_relaxed_structures": [{"binding": "2 of its F are each bonded to 1 Y of the surface.", "closest_bonds": ["adsorbate F (which had bonds to 1 S) to surface Y (which had bonds to 5 O), 2.77 Å", "adsorbate F (which had bonds to 1 S) to surface Y (which had bonds to 5 O), 2.84 Å"], "energy_from_the_same_zero_eV": -0.49}], "structure": {"about": "In Å, from the slab's nearest atom, with z along the outward normal.", "cell_ang": [[14.966, 0.0, 0.0], [-7.483, 12.961, 0.0], [0.0, 0.0, 29.0]], "adsorbate": ["S -2.01 -1.21 3.24", "F -3.34 -0.90 2.40", "F -2.75 -2.40 3.94", "F -2.48 -0.22 4.34", "F -1.55 -2.20 2.07", "F -1.29 -0.02 2.47", "F -0.70 -1.52 4.01"], "nearest_atoms_of_the_slab": ["Y 0.00 0.00 0.00", "Y -4.18 -0.12 -0.13", "Y -1.89 -3.61 -0.36", "O -0.19 2.15 0.57", "O -0.45 -2.01 -0.92", "O -0.07 -4.54 0.44", "O -3.77 -2.41 -0.49", "O -6.06 -1.03 0.44", "O -2.10 0.56 -0.75", "O 1.58 -1.21 0.91", "O -4.27 2.04 0.46", "Y -2.20 2.81 0.08"]}}, "orbital_levels_from_the_vacuum_eV": {"about": "A thin slab's edges differ from a thick crystal's, and may be those of either face. An empty level within 1.2 eV of the vacuum is left out.", "r²SCAN+rVV10": {"clean_slab_over_the_whole_zone": {"highest_filled": -5.7, "lowest_empty": -2.19}, "free_adsorbate": {"highest_filled": -10.69, "lowest_empty": -2.46}, "with_the_adsorbate_on_the_mesh": {"highest_filled": -5.45, "lowest_empty": -3.54, "shares_of_those_on_the_adsorbate": [0.0, 0.96]}}, "HSE06": {"clean_slab_over_the_whole_zone": {"highest_filled": -6.37, "lowest_empty": -1.99}, "free_adsorbate": {"highest_filled": -12.01, "lowest_empty": -2.0}, "with_the_adsorbate_on_the_mesh": {"highest_filled": -6.1, "lowest_empty": -3.01, "shares_of_those_on_the_adsorbate": [0.0, 0.96]}}}, "runs_below": "They are those on the slab with its adsorbate, and any that ran out of memory. The references' had like inputs, and are left out with their warnings. The first steps were stopped after six on purpose, which the DFT code can call a failure.", "run_times": ["relaxations with a learned potential, and not DFT (127 atoms): 23 s on one shared H100.", "search for poses with the learned potential PET-MAD-S 1.6.0 and D3 (127 atoms): 2,170 s on 16 vCPUs (AMD EPYC).", "r²SCAN+rVV10 first steps from several poses in the DFT code, 4 runs (127 atoms): 88 to 687 s each on 8 vCPUs (AMD EPYC, Intel Xeon).", "r²SCAN+rVV10 relaxation, 5 runs (127 atoms): 88 to 385 s each on 8 vCPUs (AMD EPYC).", "r²SCAN+rVV10 single point, 4 runs (127 atoms): 183 to 1,119 s each on 16 vCPUs (AMD EPYC, Intel Xeon).", "r²SCAN+rVV10 relaxation (127 atoms): 1,264 s on 16 vCPUs (Intel Xeon).", "rev-vdW-DF2 and RPBE single points (127 atoms): 95 s on 8 vCPUs (Intel Xeon).", "HSE06 single point (127 atoms): 741 s on 8 vCPUs (AMD EPYC).", "run in the DFT code that needed more memory: 1,857 s on 8 vCPUs (Intel Xeon).", "ωB97M-V single point (127 atoms): 1,123 s on 16 vCPUs (AMD EPYC).", "rev-vdW-DF2 and RPBE single points (127 atoms): 301 s on 16 vCPUs (AMD EPYC).", "HSE06 single point (127 atoms): 6,609 s on 16 vCPUs (Intel Xeon).", "run in the DFT code that needed more memory: 3,165 s on 16 vCPUs (Intel Xeon).", "ωB97M-V single point (127 atoms): 3,780 s on 32 vCPUs (AMD EPYC)."]}